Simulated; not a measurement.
{"series": "Loss of py from M(CO)5(py) as a neutral molecule, in the gas", "what_changes": "the central atom, M", "about": "These values are gathered from the members' own records, and the series may have further members that aren't given here. A pair of members is compared in the methods that have both. The methods disagree on it if two put it in opposite orders, each by more than any stated margin, and it's otherwise too close to tell if one is within that margin. Signs are counted likewise. A percentage is null where the mean size is within the margin. Agreement between methods doesn't show that they're right.", "quantities": [{"quantity": "the reaction's enthalpy at 298 K, in kJ/mol", "methods_and_checks": ["Single points, in Gaussian bases, on PBE0-D3(BJ) structures, with shared vibrational and spin–orbit terms. CCSD(T) is in a triple-zeta basis, with MP2's correction to quadruple zeta. A member may never have been made. The check that follows covers only the members that are marked as within it. On 25 measured binding enthalpies of neutral ligands (mostly CO on transition metals, and amines and ethers on group 13), ωB97M-V is off by a mean of 13 kJ/mol (12%), and misses the marks that were set beforehand."], "members": [{"member": "Cr(CO)5(py)", "note": "It's within the check.", "ωB97M-V": 129.5, "PBE0-D3(BJ)": 138.3, "r²SCAN-D4": 144.2, "ωB97M(2)": 157.3, "CCSD(T)": 150.5}, {"member": "Mo(CO)5(py)", "note": "It's within the check.", "ωB97M-V": 131.7, "PBE0-D3(BJ)": 137.3, "r²SCAN-D4": 139.0, "ωB97M(2)": 146.7, "CCSD(T)": 144.3}, {"member": "W(CO)5(py)", "note": "It's within the check.", "ωB97M-V": 153.7, "PBE0-D3(BJ)": 158.4, "r²SCAN-D4": 159.7, "ωB97M(2)": 168.8, "CCSD(T)": 162.9}], "agreement": {"margin": 4.0, "all methods": {"on_each_member's_sign": {"agree": 3, "disagree": 0}, "on_each_pair's_order": {"agree": 2, "disagree": 0, "too_close_to_tell": 1}}, "PBE0-D3(BJ) against ωB97M-V": {"on_each_member's_sign": {"agree": 3, "disagree": 0}, "on_each_pair's_order": {"agree": 2, "disagree": 0, "too_close_to_tell": 1}, "mean_difference": 6.37, "mean_absolute_difference_as_percent_of_the_mean_size": 4.6, "mean_absolute_difference_in_changes_between_members_as_percent_of_their_mean_size": 16.9}, "r²SCAN-D4 against ωB97M-V": {"on_each_member's_sign": {"agree": 3, "disagree": 0}, "on_each_pair's_order": {"agree": 2, "disagree": 0, "too_close_to_tell": 1}, "mean_difference": 9.33, "mean_absolute_difference_as_percent_of_the_mean_size": 6.7, "mean_absolute_difference_in_changes_between_members_as_percent_of_their_mean_size": 36.0}, "ωB97M(2) against ωB97M-V": {"on_each_member's_sign": {"agree": 3, "disagree": 0}, "on_each_pair's_order": {"agree": 2, "disagree": 0, "too_close_to_tell": 1}, "mean_difference": 19.3, "mean_absolute_difference_as_percent_of_the_mean_size": 14.0, "mean_absolute_difference_in_changes_between_members_as_percent_of_their_mean_size": 52.9}, "CCSD(T) against ωB97M-V": {"on_each_member's_sign": {"agree": 3, "disagree": 0}, "on_each_pair's_order": {"agree": 2, "disagree": 0, "too_close_to_tell": 1}, "mean_difference": 14.3, "mean_absolute_difference_as_percent_of_the_mean_size": 10.3, "mean_absolute_difference_in_changes_between_members_as_percent_of_their_mean_size": 48.8}}}, {"quantity": "the length of the bond that breaks, in Å", "methods_and_checks": ["Relaxed in PBE0-D3(BJ), in the DFT code. On 33 measured gas-phase bond lengths, PBE0-D3(BJ) is off by a mean of 0.009 Å (0.5%), and passes the marks that were set beforehand."], "members": [{"member": "Cr(CO)5(py)", "PBE0-D3(BJ)": 2.153}, {"member": "Mo(CO)5(py)", "PBE0-D3(BJ)": 2.294}, {"member": "W(CO)5(py)", "PBE0-D3(BJ)": 2.276}]}]}